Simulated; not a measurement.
{"material": "amorphous SiO₂/largely crystalline HfO₂ with an oxide layer of 75% Sc and 25% Al", "family": "dipole layers between amorphous silica and largely crystalline hafnia", "design": {"dopant": "Sc", "codopant": "Al", "share": 25}, "added_cations_1e14_per_cm2": {"Al": 1.81, "Sc": 5.44}, "method": "Learned potentials made this structure. NEP89 quenched the two films, and PET-MAD relaxed them, and then, with every mass set to 25 u, melted the middle of the stack at 5000 K, held it at 3200 K for 4.5 ps, cooled it to 1400 K in 9 ps and then to 100 K, and relaxed it. r²SCAN at 500 eV (PAW, Γ point, dipole correction) then relaxed it for up to 12 steps, towards 0.12 eV/Å. Atoms tagged 0 stayed where the potentials put them, and those tagged 2 moved as one body. The undoped stacks' and crystalline oxides' values were calculated beforehand in the DFT code, with the same PAW files. A threshold shift is the vacuum step of a blank, which is the same stack with a layer of HfO₂, less this stack's.", "check_against_measurements": "This method missed its check: for six elements, differences between mean shifts were 0.32 V off, where 0.25 was allowed and predicting no change gives 0.44. That supports a large change's direction, and not its size. The other quantities are unchecked. Measured with Al alone, in other stacks: +40 mV for each 10¹⁴/cm² (Suarez-Segovia et al., IEEE Electron Device Letters), and +0.12 V for 0.56 nm of its oxide (Zheng et al., IEEE Transactions on Electron Devices, 2022). Measured with Sc alone, in other stacks: −0.05 V for a whole film of its oxide, with fixed charge taken out (Adachi et al., ECS Transactions 11(4), 157, 2007).", "limits": "There is no silicon channel, gate metal or fixed charge, and the layer was put at the interface by hand. The potentials have no explicit long-range electrostatics. PET-MAD's energies favour large dipoles more than r²SCAN's do, so it probably exaggerates differences between layers. The slab's free faces can set its gap. The melt's height is fixed by an assumed volume for each oxide, which the added thickness mostly repeats.", "note": "This is one small glass. Its step scatters from glass to glass by 0.6 to 1.2 V, depending on the layer, so only the mean of many is a prediction. A state's shares are as the DFT code divides it among the atoms, and another division would give other shares.", "zero_of_the_shifts": "The blank only adds HfO₂ to HfO₂, which should shift nothing, yet its vacuum step lies 0.26 ± 0.05 V from that of the stack with no layer, for an unknown cause. So the zero of these shifts is unsure by about that much, and those from the blank were mostly more negative than the measured ones. This layer's mean shift is negative from the blank and positive from the stack with no layer, so the calculation doesn't show which way it moves a threshold.", "threshold_shift_of_all_cells_V": {"mean": -0.063, "standard_error": 0.067, "cells": 127, "mean_from_the_stack_with_no_layer": 0.198}, "r2SCAN": {"vacuum_step_hafnia_less_silica_eV": -0.777, "slab_gap_eV": 4.49, "highest_filled_state_shares": {"O": 0.95, "Si": 0.0, "Hf": 0.05, "Sc": 0.0, "Al": 0.0}, "lowest_empty_state_shares": {"O": 0.42, "Si": 0.01, "Hf": 0.53, "Sc": 0.04, "Al": 0.0}, "threshold_shift_V": 0.323, "largest_force_left_eV_per_angstrom": 0.071, "dopants": {"Al": {"effective_coordination_number": 3.96, "oxygen_bond_angstrom": 1.758, "share_of_its_oxygens_on_Si": 0.62, "share_of_its_oxygens_on_Hf": 0.38}, "Sc": {"effective_coordination_number": 4.75, "oxygen_bond_angstrom": 2.055, "share_of_its_oxygens_on_Si": 0.44, "share_of_its_oxygens_on_Hf": 0.5}}, "Si_O_Si_bridges": 38, "oxygens_on_one_Si": 20, "O_O_bonds": 0}, "structure_from_the_learned_potentials": {"cell_angstrom": [10.5, 10.5, 29.0], "elements": "O O Si Si Si O O O Si O O Si O O Si O Si O Si Si O O O O O Si O Si O O O O Si O Si Si O O Si O O O O Si O O O O O O Si O O Si O O O O O O Si O Si O Si Si O O O Si Si O O O O O O O Hf O O Hf O Hf O Hf Hf O Hf O Hf Hf O O Hf O O O Hf O O O O O O Hf O O Hf O O Hf O O Hf O Hf O Hf O Hf Hf Hf O Hf O Hf O O O Hf O O O O O O O O O Hf O O Hf O Sc Sc O O O O O O O Sc Sc O Sc O Al Sc O Al O", "tags": "11100011100110011011101000011110000000100010011110101111001111101011100022111121112122111221121122212221122111211111211112212211121212112211111211111111111111111111", "positions_angstrom": [[5.89, 0.203, 10.96], [8.7, 4.436, 13.342], [1.338, 6.27, 11.362], [5.177, 0.056, 6.956], [10.236, 8.836, 7.341], [8.065, 0.122, 8.655], [9.318, 2.991, 10.789], [3.629, 1.145, 10.261], [9.617, 1.146, 14.337], [1.141, 4.42, 7.735], [4.697, 5.555, 5.775], [10.211, 1.788, 11.318], [1.151, 1.874, 10.55], [2.021, 5.082, 5.37], [1.091, 3.98, 6.169], [1.461, 7.841, 11.95], [2.344, 9.21, 11.663], [6.965, 6.523, 6.918], [9.015, 9.909, 9.768], [4.798, 4.094, 9.459], [1.359, 6.312, 9.71], [5.476, 10.496, 8.518], [8.052, 6.561, 9.364], [4.266, 1.364, 6.556], [8.49, 2.088, 6.926], [3.159, 6.142, 5.901], [2.283, 10.496, 5.585], [5.159, 1.019, 9.761], [10.267, 1.739, 12.967], [9.565, 0.386, 10.89], [5.941, 7.98, 10.445], [9.384, 10.019, 6.545], [2.674, 8.983, 6.099], [4.204, 9.258, 6.676], [2.622, 1.268, 6.569], [8.585, 3.684, 6.582], [8.774, 4.814, 7.762], [2.877, 6.382, 7.488], [2.142, 0.877, 9.753], [6.706, 0.15, 6.349], [2.934, 7.616, 5.217], [1.292, 8.655, 6.93], [1.835, 9.866, 10.285], [8.154, 0.487, 7.076], [1.854, 2.555, 5.99], [8.315, 8.786, 10.66], [3.206, 4.403, 9.184], [8.032, 0.726, 14.17], [5.147, 4.675, 10.921], [9.471, 7.399, 7.149], [5.616, 6.768, 14.646], [7.084, 4.106, 5.991], [7.693, 6.453, 11.84], [4.241, 4.167, 15.224], [9.594, 2.335, 15.511], [3.919, 8.962, 11.615], [10.009, 3.853, 5.736], [5.543, 4.683, 8.139], [2.002, 9.988, 13.041], [10.332, 5.849, 11.77], [7.453, 7.437, 10.601], [2.562, 5.461, 11.934], [9.236, 5.029, 19.139], [2.164, 1.002, 8.128], [5.5, 9.196, 11.449], [2.068, 5.464, 8.551], [2.293, 0.966, 16.013], [5.475, 2.566, 9.438], [3.061, 4.903, 16.031], [8.352, 6.4, 7.781], [6.032, 5.204, 6.665], [10.206, 9.215, 8.922], [9.417, 3.352, 22.139], [1.912, 10.212, 21.52], [9.684, 1.712, 20.004], [6.929, 9.842, 16.142], [8.454, 4.867, 16.233], [1.592, 6.286, 17.823], [3.354, 8.613, 21.968], [4.801, 2.948, 16.214], [7.895, 4.544, 19.889], [6.097, 1.248, 15.63], [9.996, 8.696, 23.783], [5.729, 3.587, 20.54], [1.942, 1.617, 23.445], [3.123, 1.576, 21.782], [0.619, 0.124, 19.787], [5.065, 5.707, 20.855], [6.655, 4.066, 16.911], [4.171, 3.394, 21.934], [8.729, 1.433, 21.934], [9.334, 1.922, 17.878], [0.104, 8.582, 19.569], [6.853, 4.768, 22.679], [5.931, 0.069, 20.835], [7.371, 2.303, 17.583], [9.808, 7.046, 21.897], [7.255, 7.759, 23.71], [5.979, 6.632, 22.758], [5.353, 9.43, 19.218], [9.922, 10.187, 21.643], [1.547, 3.568, 21.645], [2.023, 8.664, 23.598], [6.979, 2.037, 21.063], [6.264, 9.025, 12.844], [0.669, 6.939, 23.358], [1.766, 6.828, 21.66], [2.055, 1.659, 20.079], [5.92, 7.452, 19.774], [2.546, 5.154, 19.884], [1.935, 5.043, 23.668], [3.023, 1.334, 17.812], [9.55, 10.429, 18.03], [0.83, 1.777, 18.043], [5.4, 8.877, 17.197], [4.965, 6.413, 13.251], [8.762, 5.256, 21.9], [6.988, 7.786, 17.956], [1.232, 3.454, 19.524], [7.225, 7.144, 14.646], [1.408, 7.077, 19.686], [3.066, 5.189, 21.959], [0.554, 3.401, 23.339], [2.054, 10.105, 18.375], [8.425, 8.555, 22.305], [9.938, 1.436, 23.627], [8.818, 8.525, 18.438], [10.398, 5.17, 20.284], [7.776, 9.088, 20.12], [7.422, 10.349, 22.302], [3.496, 5.313, 17.95], [9.958, 5.226, 23.68], [0.125, 6.584, 14.62], [5.439, 8.404, 21.521], [7.439, 6.859, 21.227], [3.044, 8.089, 20.076], [3.984, 6.779, 23.02], [4.35, 0.036, 22.206], [4.979, 0.6, 14.263], [5.414, 4.306, 18.562], [7.556, 9.219, 14.229], [4.727, 1.68, 20.094], [2.026, 8.828, 15.471], [0.73, 10.286, 23.232], [9.231, 6.442, 18.391], [8.925, 6.485, 13.552], [8.757, 4.716, 11.338], [10.394, 10.375, 14.926], [4.136, 3.882, 13.68], [6.965, 3.043, 15.108], [4.676, 0.316, 16.996], [9.996, 3.906, 18.224], [5.505, 5.335, 15.578], [9.202, 8.513, 13.437], [0.665, 8.528, 14.019], [3.206, 10.311, 14.688], [2.792, 3.348, 18.235], [0.875, 9.894, 16.671], [4.902, 8.001, 15.438], [4.212, 5.092, 12.365], [10.421, 6.328, 16.554], [10.021, 8.24, 16.73], [8.568, 3.693, 14.885], [4.6, 7.013, 18.151]]}, "structure_after_r2SCAN": {"cell_angstrom": [10.5, 10.5, 29.0], "elements": "O O Si Si Si O O O Si O O Si O O Si O Si O Si Si O O O O O Si O Si O O O O Si O Si Si O O Si O O O O Si O O O O O O Si O O Si O O O O O O Si O Si O Si Si O O O Si Si O O O O O O O Hf O O Hf O Hf O Hf Hf O Hf O Hf Hf O O Hf O O O Hf O O O O O O Hf O O Hf O O Hf O O Hf O Hf O Hf O Hf Hf Hf O Hf O Hf O O O Hf O O O O O O O O O Hf O O Hf O Sc Sc O O O O O O O Sc Sc O Sc O Al Sc O Al O", "tags": "11100011100110011011101000011110000000100010011110101111001111101011100022111121112122111221121122212221122111211111211112212211121212112211111211111111111111111111", "positions_angstrom": [[5.916, 0.251, 10.94], [8.782, 4.595, 13.319], [1.363, 6.368, 11.345], [5.177, 0.056, 6.956], [10.236, 8.836, 7.341], [8.065, 0.122, 8.655], [9.316, 3.104, 10.689], [3.64, 1.18, 10.257], [9.68, 1.324, 14.256], [1.141, 4.42, 7.735], [4.697, 5.555, 5.775], [10.213, 1.91, 11.232], [1.166, 1.979, 10.492], [2.021, 5.082, 5.37], [1.091, 3.98, 6.169], [1.49, 7.939, 11.914], [2.384, 9.285, 11.606], [6.965, 6.523, 6.918], [9.042, 9.95, 9.766], [4.795, 4.12, 9.463], [1.376, 6.347, 9.693], [5.476, 10.496, 8.518], [8.075, 6.596, 9.358], [4.266, 1.364, 6.556], [8.49, 2.088, 6.926], [3.159, 6.142, 5.901], [2.283, 10.496, 5.585], [5.169, 1.048, 9.748], [10.283, 1.925, 12.872], [9.579, 0.489, 10.838], [5.988, 8.039, 10.365], [9.384, 10.019, 6.545], [2.674, 8.983, 6.099], [4.204, 9.258, 6.676], [2.622, 1.268, 6.569], [8.585, 3.684, 6.582], [8.774, 4.814, 7.762], [2.877, 6.382, 7.488], [2.15, 0.943, 9.744], [6.706, 0.15, 6.349], [2.934, 7.616, 5.217], [1.292, 8.655, 6.93], [1.81, 9.941, 10.258], [8.154, 0.487, 7.076], [1.854, 2.555, 5.99], [8.366, 8.833, 10.683], [3.2, 4.404, 9.184], [8.107, 0.872, 14.108], [5.145, 4.741, 10.903], [9.471, 7.399, 7.149], [5.697, 6.919, 14.584], [7.084, 4.106, 5.991], [7.711, 6.529, 11.831], [4.312, 4.338, 15.189], [9.668, 2.513, 15.438], [3.942, 8.982, 11.484], [10.009, 3.853, 5.736], [5.543, 4.683, 8.139], [2.117, 10.111, 12.966], [10.352, 5.979, 11.753], [7.488, 7.497, 10.583], [2.578, 5.556, 11.932], [9.42, 5.379, 19.033], [2.164, 1.002, 8.128], [5.525, 9.232, 11.386], [2.068, 5.464, 8.551], [2.404, 1.26, 15.834], [5.476, 2.596, 9.435], [3.144, 5.129, 15.955], [8.352, 6.4, 7.781], [6.032, 5.204, 6.665], [10.206, 9.215, 8.922], [9.642, 3.727, 22.048], [2.136, 10.587, 21.429], [9.921, 2.088, 19.907], [7.059, 10.042, 16.083], [8.531, 5.039, 16.212], [1.802, 6.677, 17.729], [3.579, 8.988, 21.878], [4.85, 3.108, 16.19], [8.081, 4.904, 19.788], [6.209, 1.419, 15.53], [10.221, 9.071, 23.693], [5.945, 3.921, 20.465], [2.167, 1.992, 23.354], [3.348, 1.951, 21.691], [0.84, 0.484, 19.698], [5.271, 6.081, 20.786], [6.767, 4.256, 16.88], [4.396, 3.769, 21.844], [8.954, 1.808, 21.844], [9.518, 2.266, 17.779], [0.296, 8.939, 19.462], [7.078, 5.143, 22.589], [6.171, 0.415, 20.729], [7.522, 2.529, 17.572], [10.033, 7.421, 21.807], [7.48, 8.134, 23.619], [6.204, 7.007, 22.668], [5.557, 9.767, 19.117], [10.147, 10.562, 21.553], [1.772, 3.943, 21.555], [2.248, 9.039, 23.508], [7.215, 2.415, 20.984], [6.277, 9.057, 12.781], [0.893, 7.314, 23.268], [1.99, 7.203, 21.569], [2.255, 2.022, 19.995], [6.088, 7.775, 19.702], [2.739, 5.532, 19.782], [2.16, 5.418, 23.577], [3.158, 1.706, 17.599], [9.759, 10.781, 17.915], [1.03, 2.151, 17.926], [5.523, 9.113, 17.138], [4.992, 6.533, 13.222], [8.987, 5.631, 21.809], [7.166, 8.069, 17.923], [1.415, 3.797, 19.449], [7.311, 7.268, 14.577], [1.618, 7.455, 19.6], [3.29, 5.564, 21.869], [0.779, 3.776, 23.249], [2.222, 10.478, 18.241], [8.65, 8.93, 22.214], [10.163, 1.81, 23.536], [8.984, 8.886, 18.344], [10.577, 5.528, 20.19], [7.996, 9.546, 20.006], [7.646, 10.724, 22.212], [3.65, 5.638, 17.846], [10.183, 5.601, 23.589], [0.23, 6.795, 14.565], [5.664, 8.779, 21.431], [7.663, 7.255, 21.12], [3.239, 8.495, 19.984], [4.209, 7.154, 22.929], [4.575, 0.412, 22.116], [5.153, 0.734, 14.137], [5.567, 4.631, 18.498], [7.569, 9.362, 14.16], [4.966, 2.044, 20.02], [2.165, 9.07, 15.409], [0.955, 10.66, 23.142], [9.43, 6.795, 18.294], [9.032, 6.651, 13.493], [8.785, 4.815, 11.327], [10.539, 10.602, 14.812], [4.199, 3.997, 13.658], [7.038, 3.232, 15.066], [4.749, 0.514, 16.834], [10.194, 4.261, 18.126], [5.578, 5.5, 15.543], [9.254, 8.694, 13.435], [0.745, 8.742, 13.996], [3.338, 10.527, 14.59], [2.969, 3.696, 18.166], [1.026, 10.189, 16.578], [5.048, 8.191, 15.367], [4.235, 5.204, 12.347], [10.63, 6.644, 16.508], [10.177, 8.554, 16.619], [8.642, 3.881, 14.859], [4.763, 7.329, 18.093]]}, "run_times": ["melt and quench of 2 cells with the learned potential PET-MAD, 64 runs (164 atoms): 2,057 to 5,938 s each on 4 vCPUs (AMD EPYC, Intel Xeon).", "r²SCAN relaxation, 128 runs (164 atoms): 103 to 852 s each on 16 vCPUs (AMD EPYC, Intel Xeon).", "HSE06 single point, 4 runs (164 atoms): 403 to 654 s each on 16 vCPUs (AMD EPYC)."]}